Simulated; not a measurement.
{"formula": "Cs2TlTeSe", "space_group": "P2_1/m", "property": "relaxed structure and formation energy", "method": {"name": "r²SCAN+rVV10", "program": "dft"}, "notes": ["A learned potential took the relaxation's first steps, and DFT finished it. No distortion of lower symmetry was looked for, except any that an order of spins or orbitals brings, so the crystal may be unstable against one.", "The values with spin–orbit coupling rest on a further run, with no atom moved. All the others leave it out.", "The hull is built from a list of measured and predicted phases of these elements, in the same method. Most of those were relaxed by a learned potential and then loosely by DFT, which in a few left the potential's cell as it was.", "Without spin–orbit coupling, which lowers free atoms of Tl, Pb, Bi and Po, the cohesive energy is too high.", "The states at the Fermi level are averaged over about 0.1 eV.", "A label such as Cs1 counts that element's sites, in the structure's order.", "The formation energy is relative to bcc Cs, hcp Tl, trigonal Te and trigonal Se.", "Our list of phases has no other structure of this formula, so none was compared."], "caution": "Some of these results are doubtful; see the notes after them.", "values": {"formation_energy_eV_per_atom": -0.986, "energy_above_hull_meV_per_atom": 29, "cohesive_energy_eV_per_atom": 2.81, "band_gap_eV": 0.0, "states_at_fermi_level_per_eV_per_atom": 0.13, "unenhanced_sommerfeld_coefficient_mJ_per_K2_per_mol_of_atoms": 0.32, "density_g_per_cm3": 5.4, "volume_Å3_per_atom": 41.65, "magnetic_order": "none", "formation_energy_with_spin_orbit_eV_per_atom": -0.982, "band_gap_with_spin_orbit_eV": 0.0, "states_at_fermi_level_with_spin_orbit_per_eV_per_atom": 0.14, "dimensions_of_bonding": 3, "is_polar": false, "nearest_neighbours_Å": {"Tl–Se": 2.69, "Tl–Te": 3.1, "Cs–Se": 3.5}, "neighbours": {"Cs1": "3 Se (2 at 3.53 and 1 at 3.82 Å), 3 Cs (2 at 3.74 and 1 at 4.30 Å), 3 Tl (1 at 3.79 and 2 at 4.03 Å) and 4 Te (1 at 4.02, 2 at 4.13 and 1 at 4.48 Å)", "Cs2": "3 Se (1 at 3.50 and 2 at 3.67 Å), 1 Tl at 3.94 Å and 3 Te (1 at 3.98 and 2 at 4.20 Å) [CsSe₃Te₃ octahedron, angles 76 to 103°]", "Tl": "1 Se at 2.69 Å and 3 Te (2 at 3.10 and 1 at 3.17 Å) [TlSeTe₃, with angles of 98, 103, 109 and 134°]", "Te": "3 Tl (2 at 3.10 and 1 at 3.17 Å) and 7 Cs at 3.98 to 4.48 Å", "Se": "1 Tl at 2.69 Å and 6 Cs at 3.50 to 3.82 Å"}, "lowest_mixture_of_other_formulas": [{"formula": "Cs3TlSe3", "space_group": "P2_1/c", "share_of_atoms": 0.467, "formation_energy_eV_per_atom": -1.125, "structure_is_by_analogy": true}, {"formula": "CsTlTe", "space_group": "C2/m", "share_of_atoms": 0.4, "formation_energy_eV_per_atom": -0.855, "structure_is_from": "our own calculations"}, {"formula": "Cs2Te2", "space_group": "Pbam", "share_of_atoms": 0.133, "formation_energy_eV_per_atom": -1.103, "structure_is_from": "the Materials Project"}], "energy_above_that_mixture_meV_per_atom": 29}, "structure": {"cell": {"a": 8.143, "b": 5.722, "c": 8.957, "beta": 93.6}, "sites": [["Cs", "2e", 0.1332, 0.25, 0.449], ["Cs", "2e", 0.2418, 0.25, 0.9856], ["Tl", "2e", 0.5493, 0.25, 0.6631], ["Te", "2e", 0.5944, 0.25, 0.3142], ["Se", "2e", 0.8611, 0.25, 0.7811]], "relaxed_in": "r²SCAN+rVV10", "before_relaxation": {"source": "a calculated one from the Alexandria database", "space_group": "P2_1/m", "cell": {"a": 8.149, "b": 5.74, "c": 10.043, "beta": 101.29}, "sites": [["Cs", "2e", 0.1176, 0.25, 0.3633], ["Cs", "2e", 0.2619, 0.25, 0.9635], ["Tl", "2e", 0.5215, 0.25, 0.6579], ["Te", "2e", 0.6227, 0.25, 0.3563], ["Se", "2e", 0.8173, 0.25, 0.8391]]}}, "notes_on_the_results": {"notes": ["The crystal's relaxation moved far from the starting structure.", "Through its 3 Te and 1 Se, Tl shares edges with 2 Tl, and corners with 2 Tl (Tl–Te–Tl 134°). That count leaves out Cs.", "No moments survive from a start with parallel spins.", "Its electrons could fill whole bands, but these overlap the next by at least 1.92 eV."], "on_the_method": {"known_error": "On compounds with a large volume per atom in our tests, it missed measured formation enthalpies by 0.06 eV per atom and volumes by 1.7% on average. Its competing phases and elements may have used any of our builds. Put on one zero, their energies agreed within 0.13 meV per atom in nine of ten, but about one magnetic run in fifty ended in another state."}}, "run_times": {"relaxation_and_ground_state": ["The learned potential PET-MAD, first guess at the structure, which DFT may not use (10 atoms): 7 s on 4 vCPUs (AMD EPYC).", "r²SCAN+rVV10 single point (10 atoms, 24 k-points, spin-polarised): 17 s on 4 vCPUs (Intel Xeon).", "r²SCAN+rVV10 single point, 2 runs (10 atoms, 90 k-points, light settings): 8 s (spin-polarised) and 9 s on 16 vCPUs (Intel Xeon).", "r²SCAN+rVV10 relaxation, 3 runs (10 atoms): from 17 s (100 k-points, 6 steps) to 36 s (96 k-points, 12 steps) on 16 vCPUs (Intel Xeon), summing to 82 s.", "r²SCAN+rVV10 single point with band energies (10 atoms, 120 k-points, bands at 164 k-points): 15 s on 16 vCPUs (Intel Xeon).", "r²SCAN+rVV10 single point with density of states (10 atoms, 48 k-points, 384-point k-mesh for the density of states): 14 s on 16 vCPUs (Intel Xeon).", "r²SCAN+rVV10+SOC single point with density of states (10 atoms, 48 k-points, 384-point k-mesh for the density of states): 50 s on 16 vCPUs (Intel Xeon).", "Together these used 49 vCPU-minutes."]}}